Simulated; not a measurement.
{"formula": "YCuSe2", "space_group": "P1", "property": "electric field gradients and quadrupole couplings", "method": {"name": "r²SCAN", "program": "dft", "known_error": "In our tests on 74 crystals, 83 quadrupole couplings of various elements lay typically 10% from the measured ones, and within 25% four times in five, though small ones can be far off."}, "notes": ["The gradients are for atoms at rest. Vzz is the tensor's principal value of largest size. A coupling is the size of eQVzz/h, for the isotope's tabulated quadrupole moment Q (Stone, IAEA, INDC(NDS)-0833, 2021). A site's number counts its element's sites in the structure's order.", "The remaining notes are on the crystal's structure and ground state.", "r²SCAN puts Cu's and Ag's filled d levels too high, so such a compound's gap is typically 0.6 to 1.1 eV too narrow, and can close."], "caution": "Some of these results are doubtful; see the notes after them.", "structure": {"cell": {"a": 5.725, "b": 5.729, "c": 7.041, "alpha": 111.76, "beta": 113.81, "gamma": 90.73}, "sites": [["Y", "1a", 0, 0, 0], ["Y", "1a", 0.2425, 0.7352, 0.5023], ["Cu", "1a", 0.5624, 0.0423, 0.3705], ["Cu", "1a", 0.5679, 0.3037, 0.867], ["Se", "1a", 0.0061, 0.5066, 0.0196], ["Se", "1a", 0.2456, 0.2298, 0.4907], ["Se", "1a", 0.4958, 0.9825, 0.9912], ["Se", "1a", 0.7534, 0.7447, 0.5186]], "relaxed_in": "r²SCAN", "starting_structure": "a calculated one from the Alexandria database"}, "values": {"sites": {"Y1": {"Vzz_1e21_V_per_m2": 1.65, "asymmetry": 0.97}, "Y2": {"Vzz_1e21_V_per_m2": -1.79, "asymmetry": 0.66}, "Cu1": {"Vzz_1e21_V_per_m2": 8.33, "asymmetry": 0.34, "Vzz_axis": "at 83° to its shortest bond (to Se)", "isotope": "63Cu", "quadrupole_coupling_size_MHz": 44.3, "highest_NQR_line_MHz": 22.6}, "Cu2": {"Vzz_1e21_V_per_m2": 8.61, "asymmetry": 0.28, "Vzz_axis": "at 83° to its shortest bond (to Se)", "isotope": "63Cu", "quadrupole_coupling_size_MHz": 45.8, "highest_NQR_line_MHz": 23.2}, "Se1": {"Vzz_1e21_V_per_m2": 8.67, "asymmetry": 0.51}, "Se2": {"Vzz_1e21_V_per_m2": -8.35, "asymmetry": 0.43}, "Se3": {"Vzz_1e21_V_per_m2": 11.5, "asymmetry": 0.25}, "Se4": {"Vzz_1e21_V_per_m2": 7.92, "asymmetry": 0.44}}}, "ground_state": {"method": "r²SCAN", "program": "dft", "energy_above_hull_meV_per_atom": 80, "magnetic_order": "none"}, "notes_on_the_results": {"notes": ["By Löwdin's projections, Cu1's d orbitals hold 9.81 electrons, and dxy + dx²−y² − (dxz + dyz)/2 − dz² is −0.03, with z along the axis of Vzz; Cu2's d orbitals hold 9.81 electrons, and dxy + dx²−y² − (dxz + dyz)/2 − dz² is −0.02, with z along the axis of Vzz. These counts move charge from anions to cations, so they compare only between sites with like neighbours, and to about 0.03 electron. A positive imbalance makes Vzz more positive, but uneven p orbitals, which aren't counted, often outweigh it.", "Where the asymmetry is near 1, Vzz's sign and axis say little.", "The remaining notes are on the crystal's structure and ground state.", "Another structure of this formula, one built by analogy with a form of CuScSe₂, in space group C2/m, lies 77 meV per atom below the crystal."]}, "run_times": {"this_property": ["r²SCAN single point with electric field gradients (8 atoms, 245 k-points): 25 s on 16 vCPUs (Intel Xeon).", "r²SCAN single point (8 atoms, 245 k-points): 20 s on 16 vCPUs (Intel Xeon).", "Together these used 12 vCPU-minutes."]}}